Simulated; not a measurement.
{"formula": "Zr2PdCu3Al2", "space_group": "P3m1", "property": "relaxed structure and formation energy", "method": {"name": "r²SCAN", "program": "dft", "known_error": "On alloys and other crystals with few anions or none in our tests, it missed measured formation enthalpies by 0.05 eV per atom and volumes by 1.5% on average. Its competing phases and elements may have used any of our builds. Put on one zero, their energies agreed within 0.13 meV per atom in nine of ten, but about one magnetic run in fifty ended in another state."}, "notes": ["A learned potential took the relaxation's first steps, and DFT finished it. No distortion of lower symmetry was looked for, except any that an order of spins or orbitals brings, so the crystal may be unstable against one.", "The hull is built from a list of measured and predicted phases of these elements, in the same method. Most of those were relaxed by a learned potential and then loosely by DFT, which in a few left the potential's cell as it was.", "In our tests the cohesive energies of 22 transition metals missed by 0.4 eV per atom on average, and a compound carries its elements' errors in proportion.", "The states at the Fermi level are averaged over about 0.1 eV.", "A label such as Zr1 counts that element's sites, in the structure's order.", "The formation energy is relative to ω-Zr (lower in r²SCAN than its usual form), fcc Pd (ferromagnetic in r²SCAN, unlike the real metal; the moments lower that metal by about 10 meV per Pd atom), fcc Cu and fcc Al.", "Our list of phases has no other structure of this formula, so none was compared."], "structure": {"cell": {"a": 4.238, "c": 8.113}, "sites": [["Zr", "1a", 0, 0, 0], ["Zr", "1b", "1/3", "2/3", 0.4917], ["Pd", "1a", 0, 0, 0.6615], ["Cu", "1a", 0, 0, 0.3292], ["Cu", "1b", "1/3", "2/3", 0.1563], ["Cu", "1b", "1/3", "2/3", 0.834], ["Al", "1c", "2/3", "1/3", 0.2339], ["Al", "1c", "2/3", "1/3", 0.7591]], "relaxed_in": "r²SCAN", "before_relaxation": {"source": "a calculated one from the Open Quantum Materials Database", "space_group": "P3m1", "cell": {"a": 4.262, "c": 8.132}, "sites": [["Zr", "1a", 0, 0, 0], ["Zr", "1b", "1/3", "2/3", 0.4905], ["Pd", "1a", 0, 0, 0.6615], ["Cu", "1a", 0, 0, 0.3297], ["Cu", "1b", "1/3", "2/3", 0.1557], ["Cu", "1b", "1/3", "2/3", 0.8342], ["Al", "1c", "2/3", "1/3", 0.2421], ["Al", "1c", "2/3", "1/3", 0.748]]}}, "values": {"formation_energy_eV_per_atom": -0.501, "energy_above_hull_meV_per_atom": 24, "cohesive_energy_eV_per_atom": 4.79, "band_gap_eV": 0.0, "states_at_fermi_level_per_eV_per_atom": 0.32, "unenhanced_sommerfeld_coefficient_mJ_per_K2_per_mol_of_atoms": 0.77, "density_g_per_cm3": 7.02, "volume_Å3_per_atom": 15.77, "magnetic_order": "none", "dimensions_of_bonding": 3, "is_polar": true, "nearest_neighbours_Å": {"Cu–Al": 2.52, "Pd–Al": 2.57, "Zr–Cu": 2.67}, "neighbours": {"Zr1": "7 Cu (1 at 2.67, 3 at 2.76 and 3 at 2.79 Å), 1 Pd at 2.75 Å and 6 Al (3 at 3.10 and 3 at 3.13 Å)", "Zr2": "5 Cu (1 at 2.72 and 4 at 2.78 Å), 3 Pd at 2.81 Å and 6 Al (3 at 3.22 and 3 at 3.27 Å)", "Pd": "3 Al at 2.57 Å, 4 Cu (1 at 2.70 and 3 at 2.82 Å) and 4 Zr (1 at 2.75 and 3 at 2.81 Å)", "Cu1": "3 Al at 2.57 Å, 4 Zr (1 at 2.67 and 3 at 2.78 Å), 1 Pd at 2.70 Å and 3 Cu at 2.82 Å", "Cu2": "3 Al at 2.53 Å, 4 Cu (1 at 2.61 and 3 at 2.82 Å) and 4 Zr (1 at 2.72 and 3 at 2.76 Å)", "Cu3": "3 Al at 2.52 Å, 1 Cu at 2.61 Å, 4 Zr (1 at 2.78 and 3 at 2.79 Å) and 3 Pd at 2.82 Å", "Al1": "6 Cu (3 at 2.53 and 3 at 2.57 Å) and 6 Zr (3 at 3.10 and 3 at 3.22 Å)", "Al2": "3 Cu at 2.52 Å, 3 Pd at 2.57 Å and 6 Zr (3 at 3.13 and 3 at 3.27 Å)"}, "shortest_distances_of_other_pairs_Å": {"Al–Al": 3.85}, "lowest_mixture_of_other_formulas": [{"formula": "Zr6Cu16Al7", "space_group": "Fm-3m", "share_of_atoms": 0.399, "formation_energy_eV_per_atom": -0.39, "structure_is_from": "the Materials Project"}, {"formula": "Zr3PdCu2Al3", "space_group": "P-62m", "share_of_atoms": 0.375, "formation_energy_eV_per_atom": -0.611, "structure_is_from": "OQMD"}, {"formula": "Zr6Pd16Al7", "space_group": "Fm-3m", "share_of_atoms": 0.119, "formation_energy_eV_per_atom": -0.877, "structure_is_by_analogy": true}, {"formula": "ZrPdCu4", "space_group": "F-43m", "share_of_atoms": 0.107, "formation_energy_eV_per_atom": -0.342, "structure_is_from": "OQMD"}], "energy_above_that_mixture_meV_per_atom": 24}, "notes_on_the_results": {"notes": ["No lower state came from starting with parallel or opposed spins."]}, "run_times": {"relaxation_and_ground_state": ["The learned potential PET-MAD, first guess at the structure, which DFT may not use (8 atoms): 9 s on 4 vCPUs (Intel Xeon).", "r²SCAN single point, 9 runs (8 atoms): from 10 s (375 k-points, light settings) to 19 s (882 k-points) on 4 vCPUs (AMD EPYC), summing to 2.1 min.", "r²SCAN single point, 4 runs (16 atoms, spin-polarised, light settings): from 10 s (225 k-points) to 30 s (250 k-points) on 16 vCPUs (AMD EPYC), summing to 82 s.", "r²SCAN relaxation (8 atoms, 375 k-points, 5 steps): 10 s on 16 vCPUs (AMD EPYC).", "r²SCAN single point with band energies (8 atoms, 405 k-points, bands at 212 k-points): 12 s on 16 vCPUs (AMD EPYC).", "Together these used 37 vCPU-minutes."]}}